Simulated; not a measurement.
{"formula": "ScFeRh4Ga2", "space_group": "P4/mmm", "property": "magnetic moments under pressure", "method": {"name": "r²SCAN, from cells of slightly less and more volume with the shape and atoms relaxed, at 0 K", "program": "dft", "known_error": "In our tests of r²SCAN on three strongly magnetic metals, the net moment's fall with pressure was within 12% of the measured one in two of them, but three times too small in YFe₂, and in 29 crystals whose d ln m/d ln V was 1 or more, another meta-GGA found no magnetic order in half, and typically differed by a factor of two in the rest."}, "notes": ["The remaining notes are on the crystal's structure and ground state.", "r²SCAN can give a metal moments that are too large, or that the real one lacks, and can choose the wrong order."], "structure": {"cell": {"a": 4.291, "c": 6.113}, "sites": [["Sc", "1a", 0, 0, 0], ["Fe", "1d", 0.5, 0.5, 0.5], ["Rh", "4i", 0, 0.5, 0.2614], ["Ga", "1b", 0, 0, 0.5], ["Ga", "1c", 0.5, 0.5, 0]], "relaxed_in": "r²SCAN", "starting_structure": "a calculated one from the Open Quantum Materials Database"}, "values": {"log_moment_slope_with_log_volume": 0.44, "hydrostatic_bulk_modulus_GPa": 198}, "ground_state": {"method": "r²SCAN", "program": "dft", "energy_above_hull_meV_per_atom": 0, "magnetic_order": "antiferromagnetic"}, "notes_on_the_results": {"notes": ["With 2% less and more volume (steps of 0.02 in ln V), and the shape and atoms relaxed, in the same magnetic order, the pressure changes by +4.14 and −3.76 GPa, which is a bulk modulus of 198 GPa. Each 1% of volume changes a by 0.33% and c by 0.34%.", "The integral of the spin density's size, which is 0.61 μB per atom, changes by −0.88% when squeezed and by +0.89% when stretched, so d ln m/d ln V is 0.44."]}, "run_times": {"this_property": ["r²SCAN relaxation in a fixed cell, 7 runs (16 atoms, 384 k-points, spin-polarised): from 20 s (1 step) to 55 s (2 steps) on 16 vCPUs, summing to 3.9 min."]}}